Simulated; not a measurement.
{"title": "A matched pair for the selective deposition of HfO₂: HfCp(OMe)₃, with no inhibitor, on TaN(100) and on SiO₂", "precursor": "HfCp(OMe)₃ [(cyclopentadienyl)trimethoxohafnium]", "series": ["Selective deposition: HfCp(OMe)₃ [(cyclopentadienyl)trimethoxohafnium], with no inhibitor, on two surfaces. The first is each member in turn, and the second is amorphous SiO₂ with 4.1 OH per nm²", "Selective deposition: each precursor, with no inhibitor, on two surfaces. The first is bare cubic TaN(100), distorted, and the second is amorphous SiO₂ with 4.1 OH per nm²"], "method": "Plane-wave PAW DFT, on periodic slabs. Learned potentials quenched any glass and proposed the poses and paths, and r²SCAN+rVV10 refined the lowest, so it gives the structures, bond lengths and charges. The other functionals' energies are single points on those structures, with hybrids only where the slab has a gap. A lower pose or path may exist, and only a few sorts of first reaction were searched.", "known_errors": "Such calculations failed our test of whether they predict a measured selectivity. A kinetic rule, which we fixed beforehand, turned their energies into a call of growth on one surface, on the other, or with no selectivity. It was right for 22 of 50 published cases (44%), where always saying “no selectivity” is right for 25. Of the 25 selective cases it got 6 and had 3 backwards, and it called 9 of the other 25 selective. Where all the functionals agreed it was right for 19 of 38. On 24 further cases it got 11, as does that same guess. This tests the slabs, the energies and that rule together, and says nothing of any one energy's accuracy. The simpler comparisons of rates that are given here weren't tested themselves, and neither they nor the methods' agreement should be read as a forecast of whether or where a film grows. Each surface is one small, ideal patch, which is taken to stay as it is. A rate is that of the most reactive site that was found, however scarce, so a face with few such sites can seem as reactive as one with many. Steps, grain boundaries, dirt, later reactions, the precursor's decomposition in the gas and the growth of nuclei are left out, so a ratio of first steps' rates isn't a film's selectivity. This method's transition states missed our check against measurements: r²SCAN+rVV10 put 18 of 19, mostly of small molecules on silicon and metals, lower against the gas than experiments do, and was off by 0.38 eV on average (76% of their mean size, or 3.7 decades in a rate at 250 °C), and rev-vdW-DF2 by 0.30 eV (59%). A second check judged r²SCAN+rVV10's mean errors by pass marks that we fixed beforehand. Its measurements are mostly of small molecules, and its desorptions mostly of weakly bound ones, near 200 K. The 55 free-energy barriers to desorption from metals were 22% off, mostly too high, which passes, but is no better than guessing one value for all (rev-vdW-DF2 was 30% off, mostly too low, and misses). Without Au and Ag r²SCAN+rVV10's error is 32%, which would miss. The 31 on bare oxides and graphite were 18% off, which passes (rev-vdW-DF2 was 29% off, and misses). The 20 prefactors of desorption were 1.5 decades off, mostly too high, which only just passes, but is no better than guessing one value for all. The 16 free-energy barriers to a first reaction on metals were 26% off, mostly too low, which misses (rev-vdW-DF2 was 26% off, mostly too low, and misses). The 14 free-energy barriers to a layer's decomposition on metals were 51% off, mostly too high, which misses, and is no better than guessing one value for all (rev-vdW-DF2 was 50% off, and misses). The worst was four times too high, in a perfect layer that left its fragments no free site, and 3 more layers gave no value. The 10 chances that a precursor reacts at a collision were 4.2 decades off, too high in 8, which misses, and is no better than guessing one value for all (rev-vdW-DF2 was 4.0 decades off, too high in 8, and misses). About half of those references are our estimates from the dose that saturates a face, whereas the calculation is for its best site. The 12 chances that H₂ or CH₄ reacts at a collision with a metal were 1.6 decades off, too high in 12, which passes (rev-vdW-DF2 was 1.0 decades off, too high in 10, and passes). The 43 full layers' densities were 27% off, which misses. On metals the outcome was right for 42 of 43 molecules that react on heating, and 18 of 27 that leave whole, which misses. Another 5 of its slowest cases hadn't ended. No rate was checked for a precursor of Mo, Ru or Hf, on a native oxide, or for any precursor on a layer. The TaN(100) slab isn't in its lowest form. The values here count from the slab as it was prepared, unless they say otherwise. We didn't test whether a state has taken a lower form. Our TaN(100) has only three planes, which may be too few. The SiO₂ slab isn't in its lowest form. The values here count from the slab as it was prepared, unless they say otherwise.", "definitions": "Energies are electronic ones, in eV, with no zero-point term. A binding energy, a top and a reaction energy count from the surface and the molecule apart, and are negative where they lie lower. A reaction's top is its highest saddle, or what stands in for one, and its products may lie higher still. Its barrier is that top above the whole molecule's bound state, as it's given. No barrier was searched between that state and the gas or a path's start, so the desorption barrier is taken as the binding's size. A reaction's values are those of the site where its path was followed, and its product may lie lower at another. A table of the fastest reaction's rates takes each method's own fastest at each temperature. A star marks what is bound to the surface, and ·H a molecule or ligand that has taken up a hydrogen.", "rates": {"about": "Rates are by transition-state theory, from each named method's energies on r²SCAN+rVV10's structures, with a value for each temperature. The spread is the range of the methods' logarithms. rev-vdW-DF2 and optB88-vdW are close kin, so their agreement shows little. Gases are ideal, with their translation, rigid rotation, symmetry number and spin. Calculated vibrations are r²SCAN+rVV10's harmonic ones, of the whole molecule and of the surface's light atoms that it engages. A small imaginary one counts as real, and any under 50 cm⁻¹ is raised to that. Estimated vibrations come from a rule of ours, which turns a gas's rigid motions into soft vibrations and is fitted to calculated ones, so their prefactors are only typical ones. On 919 calculated states, most of them outside that fit, it misses the free energy's thermal part by 12% on average (about 13-fold in a rate at 280 °C), and by far more with bulky ligands, so it's shifted to match a like calculated state where there is one. Every site is taken to cover 0.2 nm², to match the calculated one, to ignore its neighbours and to trap each molecule that strikes it while it's empty. Desorption follows from that by detailed balance. “At once” marks a constant over kT/h, about 10¹³ s⁻¹, where this theory fails and no spread is given. A reaction's rate is how fast an unreacted site is converted for good, if that were its only reaction. A product can fall back until its by-product leaves, or until a further step uses it up, which is assumed to take a second. Only the time that a site spends unreacted is counted, so a rate can exceed that step's. An H atom that splits off an arriving molecule on a metal is assumed not to return. The rate includes the wait for a molecule, so it can't exceed the collisions, and methods that all reach that limit may still differ on the barrier. Tunnelling, other conformers and a weakly bound molecule's free gliding are left out, so the spread isn't the whole error. These are single steps on an ideal face, and not rates of growth.", "celsius": [150, 250, 350], "pressures_Pa": {"precursor": 10}}, "surfaces": {"TaN(100)": {"is": "bare cubic TaN(100), distorted", "note": "Real cubic TaN has vacancies. This perfect, thin slab distorts, which lifts one top N in four and lowers the energy by about 0.17 eV for each top Ta. That pattern is this cell's, not a measured one, and an adsorbate can change it.", "work_function_eV": {"r²SCAN+rVV10": 3.34}}, "SiO₂": {"is": "amorphous SiO₂ with 4.1 OH per nm²", "note": "This is one patch of 1.5 nm² of one glass, whose sites differ from each other and from other patches'. It has strained small rings, and hollows about 5 Å deep.", "slab's_band_edges_from_the_vacuum_eV": {"r²SCAN+rVV10": {"highest_filled": -8.15, "lowest_empty": -1.93}, "HSE06-D3(BJ)": {"highest_filled": -9.09, "lowest_empty": -1.75}}}}, "precursor_on_the_clean_surfaces": {"TaN(100)": {"cell": "1.54 nm², 96 atoms before the gas, 3×3 k-points and 540 eV", "whole_molecule": {"held_by": "1 bond between its Hf and the face's N and 3 bonds between its O and the face's Ta", "shortest_distances_Å": {"its Hf to the face's N": 2.22, "its O to the face's Ta": 2.1}, "its_most_stretched_bond": "Hf–O, by 18%", "bader_charge_of_the_bound_molecule_e": -0.6, "binding_energy_eV": {"r²SCAN+rVV10": -4.58, "rev-vdW-DF2": -3.92, "optB88-vdW": -4.18, "spread": "0.66 eV (14%)"}, "vibrations": "calculated", "desorption": {"log10_prefactor_per_second_at_250_C": 23.6, "log10_rate_constant_per_second": {"r²SCAN+rVV10": [-29.7, -19.5, -12.6], "rev-vdW-DF2": [-21.8, -13.1, -7.3], "optB88-vdW": [-24.9, -15.7, -9.4], "spread": [7.9, 6.4, 5.3]}}}, "fastest_reaction_by_r²SCAN+rVV10_at_250_C": {"equation": "HfCp(OMe)₃ → C₈H₁₃HfO₃* + H*, by C–H scission, on the face's metal atoms", "doubts": ["Its top is the highest structure on the lowest way through all that DFT's search calculated, and may be no true saddle.", "Some of these results are doubtful; see the notes after them."], "sort": "scission of one of its C–H bonds on the face's metal atoms", "lengths_at_its_top_Å": {"C–H, parting": 1.46}, "bader_charge_of_the_gas's_atoms_at_its_end_e": -1.36, "barrier_eV": {"r²SCAN+rVV10": 1.15, "rev-vdW-DF2": 1.09, "optB88-vdW": 1.23, "spread": "0.14 eV (12%)"}, "top_eV": {"r²SCAN+rVV10": -3.43, "rev-vdW-DF2": -2.82, "optB88-vdW": -2.95, "spread": "0.61 eV (18%)"}, "reaction_energy_eV": {"r²SCAN+rVV10": -4.86, "rev-vdW-DF2": -4.13, "optB88-vdW": -4.36, "spread": "0.73 eV (15%)"}, "vibrations": "calculated and estimated", "log10_prefactor_per_second_at_250_C": 12.6, "notes_on_the_results": {"doubts": ["An approximate top stands in for its transition state, so its rate is rough."]}}, "log10_rate_of_the_fastest_reaction_per_site_per_second": {"r²SCAN+rVV10": [0.6, 2.9, 3.9], "rev-vdW-DF2": [1.3, 3.4, 4.0], "optB88-vdW": [-0.3, 2.2, 3.6], "spread": [1.6, 1.2, 0.4]}, "other_reactions": [{"equation": "HfCp(OMe)₃ → C₈H₁₃HfO₃* + H*, by C–H scission, with the H going to the face's N", "doubts": ["Some of these results are doubtful; see the notes after them."], "r²SCAN+rVV10": {"top_eV": -3.29, "reaction_energy_eV": -4.05}, "notes_on_the_results": {"doubts": ["At 250 °C its product mostly falls back.", "Its reaction energy is that of a lower form of the product, to which no way was calculated."]}}, {"equation": "HfCp(OMe)₃ → Hf(C₅H₅)(OMe)₂* + OMe*", "doubts": ["Its top is the highest structure on the lowest way through all that DFT's search calculated, and may be no true saddle.", "Some of these results are doubtful; see the notes after them."], "r²SCAN+rVV10": {"top_eV": -3.44, "reaction_energy_eV": -3.9}, "notes_on_the_results": {"doubts": ["At 250 °C its product mostly falls back.", "A stretch of that way, between two like minima, has no located saddle, and a higher one may lie there."]}}]}, "SiO₂": {"cell": "1.45 nm², 101 atoms before the gas, 1×1 k-points and 540 eV", "whole_molecule": {"held_by": "2 hydrogen bonds between its O and the face's H", "shortest_distances_Å": {"its O to the face's H": 1.59}, "its_most_stretched_bond": "Hf–O, by 3%", "bader_charge_of_the_bound_molecule_e": 0.09, "binding_energy_eV": {"r²SCAN+rVV10": -1.45, "rev-vdW-DF2": -1.36, "optB88-vdW": -1.67, "HSE06-D3(BJ)": -1.58, "ωB97M-V": -1.44, "spread": "0.31 eV (21%)"}, "vibrations": "calculated", "desorption": {"log10_prefactor_per_second_at_250_C": 22.1, "log10_rate_constant_per_second": {"r²SCAN+rVV10": [6.0, 9.1, 11.1], "rev-vdW-DF2": [7.1, 10.0, 11.9], "optB88-vdW": [3.4, 7.0, 9.4], "HSE06-D3(BJ)": [4.4, 7.8, 10.1], "ωB97M-V": [6.1, 9.2, 11.2], "spread": [3.7, 3.0, 2.5]}}}, "fastest_reaction_by_r²SCAN+rVV10_at_250_C": {"equation": "O–H* + HfCp(OMe)₃ → O–Hf(C₅H₅)(OMe)₂* + MeOH", "sort": "exchange of its OMe with the face's O–H", "lengths_at_its_top_Å": {"O–H, parting": 1.1, "H–O, forming": 1.33, "Hf–O, forming": 2.29}, "barrier_eV": {"r²SCAN+rVV10": 0.31, "rev-vdW-DF2": 0.36, "optB88-vdW": 0.4, "HSE06-D3(BJ)": 0.41, "ωB97M-V": 0.37, "spread": "0.10 eV (32%)"}, "top_eV": {"r²SCAN+rVV10": -1.14, "rev-vdW-DF2": -1.0, "optB88-vdW": -1.27, "HSE06-D3(BJ)": -1.17, "ωB97M-V": -1.08, "spread": "0.27 eV (24%)"}, "reaction_energy_with_the_by_product_in_the_gas_eV": {"r²SCAN+rVV10": -1.13, "rev-vdW-DF2": -1.07, "optB88-vdW": -1.27, "HSE06-D3(BJ)": -1.31, "ωB97M-V": -1.18, "spread": "0.24 eV (21%)"}, "desorption_barrier_of_the_by_product_eV": {"r²SCAN+rVV10": 0.64, "rev-vdW-DF2": 0.51, "optB88-vdW": 0.62, "HSE06-D3(BJ)": 0.51, "ωB97M-V": 0.64, "spread": "0.13 eV (20%)"}, "vibrations": "calculated", "log10_prefactor_per_second_at_250_C": 12.6}, "log10_rate_of_the_fastest_reaction_per_site_per_second": {"r²SCAN+rVV10": [4.1, 4.1, 3.5], "rev-vdW-DF2": [4.1, 3.8, 2.5], "optB88-vdW": [4.1, 4.1, 4.0], "HSE06-D3(BJ)": [4.1, 4.1, 3.7], "ωB97M-V": [4.1, 4.0, 3.1], "spread": [0.0, 0.3, 1.5]}, "other_reactions": [{"equation": "O–H* + HfCp(OMe)₃ → O–Hf(OMe)₃* + CpH", "r²SCAN+rVV10": {"top_eV": -0.41, "reaction_energy_with_the_by_product_in_the_gas_eV": -0.88}}]}}, "comparison": {"about": "These are calculated steps on ideal slabs, and no forecast of whether or where a film grows, even where the methods agree. A rule that we built on such steps called 22 of 50 published cases of selective deposition rightly (44%), where always saying “no selectivity” gets 25. What follows comes from the same states as the rates above. The precursor's uptake is how often an empty site gains it for at least a second. Where the bound molecule stays that long, every collision is assumed to count, less any that a calculated saddle before that state turns back. Otherwise it's the collisions times the chance of its likeliest reaction that leaves its central atom there. It has a range where a product can fall back or carry that atom off, or where the whole molecule, if it ignored its neighbours, would fill most sites but leaves within a second, as the further step that uses that state up takes a second or no time. Where r²SCAN+rVV10 has a by-product leave within that second, its calculated exit is the further step, and gives no range.", "log10_of_the_precursor's_uptake_on_TaN(100)_over_that_on_SiO₂": {"r²SCAN+rVV10": [0.0, 0.0, 0.6], "rev-vdW-DF2": [0.0, 0.3, 1.6], "optB88-vdW": [0.0, 0.0, 0.1], "spread": [0.0, 0.3, 1.5]}, "at_250_C": "By r²SCAN+rVV10, on TaN(100) the precursor binds by 4.6 eV and stays, and is assumed to be taken up at every collision, which is an upper limit, as any barrier on its way in is left out. On SiO₂ the precursor is taken up by reacting (O–H* + HfCp(OMe)₃ → O–Hf(C₅H₅)(OMe)₂* + MeOH), at about 10^4 s⁻¹. Its calculated uptake is within tenfold on the two by all 3 methods. It's over 1 s⁻¹ on both by all 3 methods."}, "run_times": {"about": "Measured hours of all the calculations that this pair draws on, most of which other records share. A card is a GPU.", "programs": ["dft", "dft", "PET-MAD-S 1.6.0", "dft-python", "simple-dftd3 1.7"], "r²SCAN+rVV10": {"core_hours": 3637.52, "card_hours": 0.21}, "rev-vdW-DF2": {"core_hours": 150.67}, "optB88-vdW": {"core_hours": 210.39}, "HSE06-D3(BJ)": {"core_hours": 0.19, "card_hours": 0.06}, "ωB97M-V": {"core_hours": 0.8, "card_hours": 0.14}, "searches, and other runs": {"core_hours": 640.76, "card_hours": 0.08}}}